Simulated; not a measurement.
{"title": "Selective deposition: binding and first reactions of SiMe₃(NMe₂) [(dimethylamino)trimethylsilane] on amorphous SiO₂ with 4.1 Si–CH₃ per nm²", "notation": "A star marks what is bound to the surface. Me is methyl and NMe₂ is dimethylamido.", "series": [{"series": "Selective deposition: SiMe₃(NMe₂) [(dimethylamino)trimethylsilane] on each surface", "what_changes": "the surface"}, {"series": "Selective deposition: each inhibitor on amorphous SiO₂ with 4.1 Si–CH₃ per nm²", "what_changes": "the inhibitor"}], "method": {"slab": "The slab was cut from a glass that the learned potential PET-MAD-S 1.6 quenched from the melt, and that r²SCAN+rVV10 relaxed to zero stress. Its lower part is held, and the cut bonds there are capped with H or OH. That potential chose which silanols to condense, and annealed the top, and r²SCAN+rVV10 then chose among several forms. CH₃ took the place of every silanol's OH, and one Si bears two. For this record DFT relaxed all but the 34 held atoms of the slab's 113 (Si₂₉C₆H₂₄O₅₄), in a periodic cell of 12.05 by 12.04 Å at 91° (1.45 nm²) that is 32.5 Å high.", "dft": "Plane-wave PAW DFT, with a cutoff of 540 eV (around which the plane waves fade out), the Γ point alone, Gaussian smearing of 0.01 eV and a dipole correction. Each gas is one molecule in a box, at the same cutoff. Structures were converged on r²SCAN+rVV10's own forces, to 0.03 eV/Å unless a doubt says otherwise, by our optimiser, in which a learned potential only chooses the next point. Each energy is then a single point with a search for lower electronic states, magnetic ones included. The values in HSE06-D3(BJ), optB88-vdW, rev-vdW-DF2 and ωB97M-V are such single points on r²SCAN+rVV10's structures, and not those methods' own minima or saddles.", "search_for_poses": "Poses of the whole molecule were proposed by the learned potential PET-MAD-S 1.6.0 and another learned potential, from 240 starts and by brief heating. DFT relaxed 7 of the lowest. The bound state is the lowest that stayed whole, of those and of the reactions' own starts, and a lower one may exist.", "search_for_reactions": "The sorts of reaction were chosen by rule, from the molecule's groups and the face's sites. Each was searched with the potential PET-MAD (PET-MAD-S 1.6, learned from r²SCAN without spin), with D3(BJ) added, from many docked starts at a few sites of each kind and from the lowest poses, by climbing from half-made bonds and by driving them. A second search with a learned potential proposed further paths. DFT followed the likeliest paths of the likeliest sorts, going by their tops and by how firmly their products are held. A product is its own path's, and a lower one may lie at another site. A saddle has a negative curvature in DFT, and was followed down on both sides. No barrier was searched for between the gas, the bound state and a path's own start. A lower path, or another reaction altogether, may exist.", "warnings": "The optimiser's points go through the program's interface for dynamics, which can warn of a trajectory's energy whenever the search jumps to an unrelated structure. A real change of electronic state at a given structure shows against its single point, and is then listed as a doubt.", "states": "All of these are r²SCAN+rVV10's, unless a key names another method. An atom's number is its place in the cell, and a bonded neighbour is any atom within about 1.3 times the sum of the covalent radii, which at a saddle can be a mere contact. Energies count from the surface before the step, with any arriving gas far away. An imaginary wavenumber is from DFT's curvature along a direction that the optimiser's model gave, so its size is a lower limit. A slab's gap and edges are those of the whole thin slab at its k-points, surface states and underside included, so they aren't the material's own. Where a molecule has no bound empty level, its LUMO is a state of its box. The dipole is the whole cell's, and is positive where its positive end is on top. Positions are those of the molecule and the atoms that hold it, with the vacuum along +z."}, "known_errors": ["This method's transition states missed our check against measurements: r²SCAN+rVV10 put 18 of 19, mostly of small molecules on silicon and metals, lower against the gas than experiments do, and was off by 0.38 eV on average (76% of their mean size, or 3.7 decades in a rate at 250 °C), and rev-vdW-DF2 by 0.30 eV (59%). A second check judged r²SCAN+rVV10's mean errors by pass marks that we fixed beforehand. Its measurements are mostly of small molecules, and its desorptions mostly of weakly bound ones, near 200 K. The 55 free-energy barriers to desorption from metals were 22% off, mostly too high, which passes, but is no better than guessing one value for all (rev-vdW-DF2 was 30% off, mostly too low, and misses). Without Au and Ag r²SCAN+rVV10's error is 32%, which would miss. The 31 on bare oxides and graphite were 18% off, which passes (rev-vdW-DF2 was 29% off, and misses). The 20 prefactors of desorption were 1.5 decades off, mostly too high, which only just passes, but is no better than guessing one value for all. The 16 free-energy barriers to a first reaction on metals were 26% off, mostly too low, which misses (rev-vdW-DF2 was 26% off, mostly too low, and misses). The 14 free-energy barriers to a layer's decomposition on metals were 51% off, mostly too high, which misses, and is no better than guessing one value for all (rev-vdW-DF2 was 50% off, and misses). The worst was four times too high, in a perfect layer that left its fragments no free site, and 3 more layers gave no value. The 10 chances that a precursor reacts at a collision were 4.2 decades off, too high in 8, which misses, and is no better than guessing one value for all (rev-vdW-DF2 was 4.0 decades off, too high in 8, and misses). About half of those references are our estimates from the dose that saturates a face, whereas the calculation is for its best site. The 12 chances that H₂ or CH₄ reacts at a collision with a metal were 1.6 decades off, too high in 12, which passes (rev-vdW-DF2 was 1.0 decades off, too high in 10, and passes). The 43 full layers' densities were 27% off, which misses. On metals the outcome was right for 42 of 43 molecules that react on heating, and 18 of 27 that leave whole, which misses. Another 5 of its slowest cases hadn't ended. No rate was checked for a precursor of Mo, Ru or Hf, on a native oxide, or for any precursor on a layer.", "In r²SCAN+rVV10, 39 bound states moved by 0.02 eV on average (1% of the binding), and by 0.2 eV at most. The tops of 34 fastest reactions moved by 0.11 eV (11% of the barrier): four were lower by 0.1 to 0.5 eV, and three were higher, the worst by 0.8 and 1.2 eV. Once a slower reaction's top fell by 0.5 eV, which made it the fastest. Both searches share their potentials and their rules for sites, so they can miss the same path.", "Outside the rates, energies are electronic ones, extrapolated to no smearing, with no zero-point, thermal or entropy terms and no spin–orbit coupling. They hold for this slab and coverage, and the slab's size wasn't varied for this case.", "The face is one ideal slab, without steps, defects or impurities other than any that its description names, and it carries one such molecule in each cell.", "These are calculated steps on ideal slabs, and no forecast of whether or where a film grows, even where the methods agree. A rule that we built on such steps called 22 of 50 published cases of selective deposition rightly (44%), where always saying “no selectivity” gets 25.", "The methylated SiO₂ slab may not be in its lowest form. "], "doubts": ["This is one patch of 1.5 nm² of one glass, whose sites differ from each other and from other patches'. It has strained small rings, and hollows about 5 Å deep. Its CH₃ are crowded, so taking one off can also release strain."], "binding": {"value": {"quantity": "adsorption energy, which is negative where it binds. With its sign turned it's the barrier to desorption, if none lies in the way of adsorption", "eV": {"r²SCAN+rVV10": -0.61, "HSE06-D3(BJ)": -0.72, "optB88-vdW": -0.85, "rev-vdW-DF2": -0.58, "ωB97M-V": -0.68}, "agreement": "The slab's 5 methods with dispersion agree on the sign, and span 0.27 eV, or 44% of r²SCAN+rVV10's value."}, "relaxed_poses_above_the_lowest_in_r²SCAN+rVV10_eV": "0.00, 0.00, 0.02, 0.04, 0.05, 0.05, 0.17. These are the relaxations' own energies, before any search for a lower magnetic state.", "held_by": "no bond or hydrogen bond, going by distances", "shortest_distances_Å": {"its N to the face's H": 2.47}, "states": {"the surface alone": {"bonded_neighbours_Å": {"H97": "C94 1.09"}, "bader_charges_e": {"H97": 0.02}, "gap_eV": {"r²SCAN+rVV10": 6.15, "HSE06-D3(BJ)": 6.98}, "band_edges_from_the_vacuum_eV": {"r²SCAN+rVV10": {"highest_filled": -7.25, "lowest_empty": -1.11}, "HSE06-D3(BJ)": {"highest_filled": -7.93, "lowest_empty": -0.94}}, "dipole_e_Å": 0.12}, "the free molecule": {"bonded_neighbours_Å": {"Si114": "N128 1.73, C115 1.87, C119 1.87, C123 1.88", "N128": "C127 1.45, C129 1.45, Si114 1.73"}, "bader_charges_e": {"Si114": 3.02, "N128": -1.51}, "homo_lumo_gap_eV": {"r²SCAN+rVV10": 4.76, "HSE06-D3(BJ)": 5.12}}, "the bound molecule": {"bonded_neighbours_Å": {"H97": "C94 1.09", "Si114": "N128 1.74, C119 1.87, C123 1.87, C115 1.88", "N128": "C127 1.45, C129 1.45, Si114 1.74"}, "bader_charges_e": {"H97": 0.06, "Si114": 3.01, "N128": -1.52, "sum over the atoms from the gas": 0.02}, "gap_eV": {"r²SCAN+rVV10": 3.78, "HSE06-D3(BJ)": 4.64}, "dipole_e_Å": 0.08}}, "vibrations": {"method": "r²SCAN+rVV10, harmonic, with imaginary wavenumbers written as negative", "moving_atoms": "C5H15NSi", "zero_point_energy_less_the_reactants_eV": 0.03, "wavenumbers_per_cm": [3110, 3108, 3108, 3101, 3096, 3093, 3088, 3082, 3020, 3019, 3011, 3005, 2992, 2952, 2915, 1512, 1491, 1476, 1468, 1466, 1457, 1454, 1451, 1448, 1443, 1440, 1428, 1298, 1275, 1269, 1260, 1183, 1164, 1116, 1083, 998, 865, 849, 843, 768, 744, 688, 678, 673, 664, 583, 379, 335, 322, 268, 257, 244, 214, 209, 199, 174, 157, 146, 127, 89, 72, 57, 50, 44, 30, 25]}, "positions_Å": "C94 19.22 2.76 16.46; H97 18.19 3.13 16.48; Si114 15.55 2.93 17.87; C115 13.77 3.07 18.47; H116 13.10 2.46 17.87; H117 13.68 2.73 19.51; H118 13.41 4.10 18.43; C119 16.10 1.16 18.08; H120 16.23 0.93 19.14; H121 17.04 0.96 17.56; H122 15.36 0.45 17.69; C123 16.60 4.08 18.91; H124 16.51 3.81 19.97; H125 16.28 5.12 18.82; H126 17.65 4.03 18.64; C127 15.57 4.73 15.75; N128 15.75 3.36 16.20; C129 15.34 2.42 15.17; H130 15.90 5.43 16.51; H131 14.53 4.96 15.50; H132 16.16 4.91 14.84; H133 15.54 1.39 15.48; H134 15.91 2.59 14.25; H135 14.28 2.51 14.91"}, "reactions": [{"sort": "scission of its Si–NMe₂ bond", "equation": "SiMe₃(NMe₂) → SiMe₃* + NMe₂*, opening one of the face's Si–O bonds", "reacting_bonds": {"where_the_path's_search_began": "with the molecule's Si brought to an O atom bonded to two Si, and its N to a Si atom bonded to four O, across the bond between those", "bonds_to_form": ["Si114–O80", "N128–Si75"], "bonds_to_break": ["Si114–N128", "O80–Si75"]}, "outcome": "One saddle was found on the path.", "doubts": ["Some of these results are doubtful; see the notes after them."], "clusters": "A value “on a cluster” is the slab's in ωB97M-V, plus the named method's less ωB97M-V's on C5H21NO4Si3, which is cut from each structure around the reacting atoms, with H on its 6 cut bonds. A gas is its own cluster. Those runs are the DFT code's, all-electron and scalar-relativistic, with the functionals in x2c-TZVPPall with added diffuse functions, and with no counterpoise correction. CCSD(T) is on restricted Hartree–Fock orbitals, with a frozen core and frozen natural orbitals, in x2c-TZVPPall, and MP2 adds the step to x2c-QZVPPall with diffuse functions, without extrapolating. Whatever the cluster leaves out, such as most of a molecule's binding by dispersion, stays the hybrid's. As a test of the cut, the change from r²SCAN+rVV10 to ωB97M-V in the reaction energy differs by 0.12 eV between cluster and slab, or 14% of that value.", "values": [{"quantity": "barrier, from the bound molecule to the highest saddle", "eV": {"r²SCAN+rVV10": 1.51, "HSE06-D3(BJ)": 1.61, "optB88-vdW": 1.54, "rev-vdW-DF2": 1.51, "ωB97M-V": 1.42}, "agreement": "The slab's 5 methods with dispersion span 0.19 eV, or 13% of r²SCAN+rVV10's value."}, {"quantity": "energy of the highest saddle, from the reactants apart", "eV": {"r²SCAN+rVV10": 0.9, "CCSD(T) on a cluster": 0.85, "HSE06-D3(BJ)": 0.89, "optB88-vdW": 0.68, "rev-vdW-DF2": 0.93, "ωB97M-V": 0.73}, "agreement": "The slab's 5 methods with dispersion agree on the sign, and span 0.25 eV, or 28% of r²SCAN+rVV10's value."}, {"quantity": "reaction energy with all the products on the surface, from the reactants apart", "eV": {"r²SCAN+rVV10": 0.86, "CCSD(T) on a cluster": 0.78, "HSE06-D3(BJ)": 0.86, "optB88-vdW": 0.62, "rev-vdW-DF2": 0.89, "ωB97M-V": 0.69}, "agreement": "The slab's 5 methods with dispersion agree on the sign, and span 0.27 eV, or 31% of r²SCAN+rVV10's value."}], "states": [{"state": "the path's start", "is": "a minimum", "energy_eV": 0.88, "lengths_Å": {"Si114–O80": 1.78, "N128–Si75": 1.84, "Si114–N128": 2.2, "O80–Si75": 1.94}, "bonded_neighbours_Å": {"Si75": "O73 1.65, O64 1.67, O89 1.67, O80 1.94, N128 1.84", "O80": "Si79 1.67, Si114 1.78, Si75 1.94", "Si114": "O80 1.78, C119 1.88, C115 1.89, C123 1.91, N128 2.20", "N128": "C127 1.47, C129 1.48, Si75 1.84, Si114 2.20"}, "bader_charges_e": {"Si75": 3.32, "O80": -1.7, "Si114": 3.01, "N128": -1.48, "sum over the atoms from the gas": 0.08}, "gap_eV": {"r²SCAN+rVV10": 4.83, "HSE06-D3(BJ)": 5.51}, "dipole_e_Å": 0.38}, {"state": "the saddle", "is": "a saddle", "energy_eV": 0.9, "lengths_Å": {"Si114–O80": 1.71, "N128–Si75": 1.77, "Si114–N128": 2.62, "O80–Si75": 2.21}, "angles_deg": {"N128–Si114–O80": 65, "Si75–O80–Si114": 111, "Si114–N128–Si75": 94, "O80–Si75–N128": 75}, "imaginary_wavenumber_per_cm": 44, "bonded_neighbours_Å": {"Si75": "O73 1.63, O89 1.66, O64 1.67, O80 2.21, N128 1.77", "O80": "Si79 1.65, Si114 1.71, Si75 2.21", "Si114": "O80 1.71, C119 1.87, C115 1.87, C123 1.88", "N128": "C127 1.46, C129 1.47, Si75 1.77"}, "bader_charges_e": {"Si75": 3.31, "O80": -1.69, "Si114": 3.03, "N128": -1.47, "sum over the atoms from the gas": 0.08}, "gap_eV": {"r²SCAN+rVV10": 4.41, "HSE06-D3(BJ)": 5.18}, "dipole_e_Å": 0.37}, {"state": "the path's end", "is": "a minimum", "energy_eV": 0.86, "lengths_Å": {"Si114–O80": 1.67, "N128–Si75": 1.73, "Si114–N128": 3.01, "O80–Si75": 2.72}, "bonded_neighbours_Å": {"Si75": "O73 1.62, O89 1.65, O64 1.66, N128 1.73", "O80": "Si79 1.63, Si114 1.67", "Si114": "O80 1.67, C119 1.86, C115 1.87, C123 1.88", "N128": "C127 1.46, C129 1.46, Si75 1.73"}, "bader_charges_e": {"Si75": 3.31, "O80": -1.69, "Si114": 3.05, "N128": -1.51, "sum over the atoms from the gas": 0.08}, "gap_eV": {"r²SCAN+rVV10": 4.23, "HSE06-D3(BJ)": 5.07}, "dipole_e_Å": 0.31}], "positions_Å": {"the saddle": "O64 -0.18 9.18 13.99; O73 2.10 9.80 14.42; Si75 1.14 8.52 14.78; Si79 -1.27 6.30 14.70; O80 -0.47 7.32 15.72; O89 1.67 7.14 14.03; Si114 -0.84 7.90 17.28; C115 0.08 7.11 18.71; H116 -0.61 7.04 19.56; H117 0.40 6.10 18.47; H118 0.95 7.67 19.04; C119 -0.96 9.77 17.31; H120 -1.96 10.06 17.64; H121 -0.83 10.17 16.30; H122 -0.23 10.23 17.96; C123 -2.60 7.35 17.64; H124 -3.33 7.77 16.94; H125 -2.85 7.71 18.64; H126 -2.73 6.26 17.65; C127 2.25 9.57 17.11; N128 1.60 8.42 16.49; C129 2.41 7.23 16.75; H130 1.74 10.50 16.84; H131 3.30 9.67 16.82; H132 2.20 9.46 18.20; H133 3.37 7.25 16.21; H134 1.88 6.32 16.47; H135 2.64 7.17 17.82", "the path's end": "O64 -0.15 9.14 14.01; O73 2.13 9.88 14.41; Si75 1.24 8.57 14.72; Si79 -1.41 6.20 14.73; O80 -0.65 7.00 15.92; O89 1.67 7.14 14.02; Si114 -1.18 7.70 17.34; C115 -0.13 7.23 18.81; H116 -0.74 7.34 19.71; H117 0.18 6.18 18.76; H118 0.77 7.83 18.94; C119 -1.38 9.54 17.12; H120 -1.97 9.95 17.95; H121 -1.93 9.74 16.20; H122 -0.43 10.06 17.07; C123 -2.87 7.04 17.81; H124 -3.66 7.38 17.15; H125 -3.10 7.41 18.82; H126 -2.90 5.95 17.86; C127 2.17 9.50 17.12; N128 1.60 8.37 16.40; C129 2.28 7.13 16.77; H130 1.70 10.43 16.83; H131 3.25 9.61 16.94; H132 2.02 9.37 18.20; H133 3.29 7.06 16.33; H134 1.71 6.26 16.44; H135 2.39 7.08 17.85"}, "notes_on_the_results": {"doubts": ["Its top has no imaginary vibration among the atoms that were moved, so it's very flat, or needs more of the face to move.", "The path's start lies 0.88 eV above the reactants apart. No path up to it was converged, so a higher saddle may lie there."]}}], "rates": {"about": "Rates are by transition-state theory, from each named method's energies on r²SCAN+rVV10's structures, with a value for each temperature. The spread is the range of the methods' logarithms. rev-vdW-DF2 and optB88-vdW are close kin, so their agreement shows little. Gases are ideal, with their translation, rigid rotation, symmetry number and spin. Calculated vibrations are r²SCAN+rVV10's harmonic ones, of the whole molecule and of the surface's light atoms that it engages. A small imaginary one counts as real, and any under 50 cm⁻¹ is raised to that. Estimated vibrations come from a rule of ours, which turns a gas's rigid motions into soft vibrations and is fitted to calculated ones, so their prefactors are only typical ones. On 919 calculated states, most of them outside that fit, it misses the free energy's thermal part by 12% on average (about 13-fold in a rate at 280 °C), and by far more with bulky ligands, so it's shifted to match a like calculated state where there is one. Every site is taken to cover 0.2 nm², to match the calculated one, to ignore its neighbours and to trap each molecule that strikes it while it's empty. Desorption follows from that by detailed balance. “At once” marks a constant over kT/h, about 10¹³ s⁻¹, where this theory fails and no spread is given. A reaction's rate is how fast an unreacted site is converted for good, if that were its only reaction. A product can fall back until its by-product leaves, or until a further step uses it up, which is assumed to take a second. Only the time that a site spends unreacted is counted, so a rate can exceed that step's. The rate includes the wait for a molecule, so it can't exceed the collisions, and methods that all reach that limit may still differ on the barrier. Tunnelling, other conformers and a weakly bound molecule's free gliding are left out, so the spread isn't the whole error. These are single steps on an ideal face, and not rates of growth.", "celsius": [150, 250, 350, 450], "gas_pressure_Pa": 10, "log10_collisions_with_a_site_per_second": [4.4, 4.3, 4.3, 4.3], "the_whole_molecule": {"vibrations": "calculated", "entropy_of_adsorption_J_per_mol_K_at_250_C_and_1_bar": -174, "desorption": {"log10_prefactor_per_second_at_250_C": 17.2, "arrhenius_activation_energy_eV_at_250_C": {"r²SCAN+rVV10": 0.5, "rev-vdW-DF2": 0.47, "optB88-vdW": 0.74, "HSE06-D3(BJ)": 0.61, "ωB97M-V": 0.57}, "log10_rate_constant_per_second": {"r²SCAN+rVV10": [11.2, 12.4, "at once", "at once"], "rev-vdW-DF2": [11.6, 12.7, "at once", "at once"], "optB88-vdW": [8.3, 10.0, 11.2, 12.0], "HSE06-D3(BJ)": [9.9, 11.3, 12.3, 12.9], "ωB97M-V": [10.3, 11.7, 12.5, 13.1], "spread": [3.3, 2.7, null, null]}}, "log10_share_of_sites_taken_if_it_did_not_react": {"r²SCAN+rVV10": [-6.9, -8.1, -8.9, -9.4], "rev-vdW-DF2": [-7.2, -8.3, -9.1, -9.6], "optB88-vdW": [-4.0, -5.7, -6.9, -7.7], "HSE06-D3(BJ)": [-5.5, -7.0, -8.0, -8.6], "ωB97M-V": [-6.0, -7.3, -8.3, -8.9], "spread": [3.2, 2.6, 2.2, 1.9]}}, "reactions": [{"equation": "SiMe₃(NMe₂) → SiMe₃* + NMe₂*, opening one of the face's Si–O bonds", "note": "By r²SCAN+rVV10 at 150 °C its product mostly falls back, so its rate rests on the assumed further step, and would be higher if that is quicker.", "vibrations": "calculated and estimated", "over_its_transition_state_from_the_bound_molecule": {"log10_prefactor_per_second_at_250_C": 10.9, "arrhenius_activation_energy_eV_at_250_C": {"r²SCAN+rVV10": 1.58, "rev-vdW-DF2": 1.58, "optB88-vdW": 1.61, "HSE06-D3(BJ)": 1.68, "ωB97M-V": 1.49}, "log10_rate_constant_per_second": {"r²SCAN+rVV10": [-7.9, -4.3, -1.9, -0.1], "rev-vdW-DF2": [-7.8, -4.3, -1.8, 0.0], "optB88-vdW": [-8.2, -4.5, -2.1, -0.2], "HSE06-D3(BJ)": [-9.0, -5.2, -2.6, -0.7], "ωB97M-V": [-6.8, -3.4, -1.1, 0.6], "spread": [2.2, 1.8, 1.5, 1.3]}}, "log10_reverse_rate_constant_per_second": {"r²SCAN+rVV10": [12.0, 12.2, 12.3, 12.4], "rev-vdW-DF2": [12.1, 12.3, 12.4, 12.5], "optB88-vdW": [11.7, 12.0, 12.1, 12.3], "HSE06-D3(BJ)": [12.1, 12.3, 12.4, 12.5], "ωB97M-V": [12.0, 12.2, 12.3, 12.4], "spread": [0.4, 0.3, 0.3, 0.2]}, "log10_rate_of_first_reaching_its_product_per_site_per_second": {"r²SCAN+rVV10": [-14.8, -12.4, -10.7, -9.5], "rev-vdW-DF2": [-15.0, -12.6, -10.9, -9.7], "optB88-vdW": [-12.2, -10.3, -8.9, -8.0], "HSE06-D3(BJ)": [-14.6, -12.2, -10.6, -9.4], "ωB97M-V": [-12.7, -10.7, -9.3, -8.3], "spread": [2.8, 2.3, 2.0, 1.7]}, "log10_rate_per_site_per_second": {"r²SCAN+rVV10": [-26.8, -24.6, -23.1, -21.9], "rev-vdW-DF2": [-27.2, -24.9, -23.3, -22.2], "optB88-vdW": [-23.9, -22.2, -21.1, -20.2], "HSE06-D3(BJ)": [-26.7, -24.5, -23.0, -21.9], "ωB97M-V": [-24.7, -22.9, -21.7, -20.7], "spread": [3.3, 2.7, 2.2, 2.0]}}]}, "run_times": ["placing of the adsorbate's starts, by geometry alone: 5 s on 4 vCPUs (Intel Xeon).", "relaxations with a learned potential, and not DFT, 2 runs (135 atoms): 2 to 92 s each on one shared H100.", "anneals by molecular dynamics, and relaxations with a learned potential, and not DFT, 2 runs (135 atoms): 60 to 69 s each on one shared H100.", "search for poses with the learned potential PET-MAD-S 1.6.0 and D3 (135 atoms): 2,056 s on 16 vCPUs (AMD EPYC).", "r²SCAN+rVV10 relaxation, with the learned potential PET-MAD choosing the steps, 10 runs (113 to 135 atoms): 46 to 184 s each on 16 vCPUs (AMD EPYC, Intel Xeon).", "r²SCAN+rVV10 single point, with a search for lower electronic states, 7 runs (113 to 135 atoms): 49 to 204 s each on 16 vCPUs (AMD EPYC, Intel Xeon).", "r²SCAN+rVV10 relaxation of a molecule in the DFT code, with the learned potential PET-MAD choosing the steps (22 atoms): 37 s on 8 vCPUs (AMD EPYC).", "r²SCAN+rVV10 single point of a molecule in the DFT code, with a search for lower electronic states (22 atoms): 38 s on 8 vCPUs (AMD EPYC).", "search for the step's paths with the learned potential PET-MAD and D3(BJ) (135 atoms): 2,534 s on 16 vCPUs (Intel Xeon).", "first guesses at the step's saddles with the learned potential PET-MAD and D3(BJ) (135 atoms): 763 s on 16 vCPUs (AMD EPYC).", "searches for saddles and their ends with a learned potential, and not DFT, 3 runs (135 atoms): 29 to 282 s each on one shared H100.", "turning groups about their bonds, with no energies: 4 s on 4 vCPUs (AMD EPYC).", "checks of the proposed structures with the learned potential PET-MAD and D3(BJ) (135 atoms): 2,243 s on 8 vCPUs (AMD EPYC).", "r²SCAN+rVV10 search for saddles and their ends in the DFT code, with the learned potential PET-MAD choosing the steps (135 atoms): 4,899 s on 32 vCPUs (Intel Xeon).", "rev-vdW-DF2 single point of a molecule in the DFT code, with a search for lower electronic states (22 atoms): 22 s on 8 vCPUs (AMD EPYC).", "optB88-vdW single point of a molecule in the DFT code, with a search for lower electronic states (22 atoms): 22 s on 8 vCPUs (AMD EPYC).", "HSE06-D3(BJ) single point of a molecule in the DFT code, with a search for lower electronic states (22 atoms): 11 s on one H200.", "ωB97M-V single point of a molecule in the DFT code, with a search for lower electronic states (22 atoms): 17 s on one H200.", "rev-vdW-DF2 single point, with a search for lower electronic states, 2 runs (113 to 135 atoms): 35 to 49 s each on 16 vCPUs (AMD EPYC).", "optB88-vdW single point, with a search for lower electronic states, 2 runs (113 to 135 atoms): 36 to 43 s each on 16 vCPUs (AMD EPYC).", "HSE06-D3(BJ) single point, with a search for lower electronic states, 2 runs (113 to 135 atoms): 429 to 728 s each on 16 vCPUs (Intel Xeon).", "ωB97M-V single point, with a search for lower electronic states, 2 runs (113 to 135 atoms): 390 to 698 s each on 16 vCPUs (AMD EPYC, Intel Xeon).", "rev-vdW-DF2 single points on 3 structures in the DFT code, with a search for lower electronic states (135 atoms): 507 s on 16 vCPUs (Intel Xeon).", "optB88-vdW single points on 3 structures in the DFT code, with a search for lower electronic states (135 atoms): 121 s on 16 vCPUs (AMD EPYC).", "HSE06-D3(BJ) single points on 3 structures in the DFT code, with a search for lower electronic states (135 atoms): 578 s on 16 vCPUs (AMD EPYC).", "ωB97M-V single points on 3 structures in the DFT code, with a search for lower electronic states (135 atoms): 1,453 s on 16 vCPUs (AMD EPYC).", "r²SCAN+rVV10 force constants by finite differences in the DFT code, 7 runs (113 to 135 atoms): 273 to 997 s each on 16 vCPUs (AMD EPYC, Intel Xeon).", "r²SCAN+rVV10 force constants by finite differences in the DFT code (22 atoms): 930 s on 8 vCPUs (AMD EPYC).", "single points of a molecule or a capped cluster in HSE06-D3(BJ), ωB97M-V, r²SCAN+rVV10, in a triple-zeta basis, in the DFT code, 5 runs (12 to 34 atoms): 22 to 128 s each on 8 vCPUs (AMD EPYC, Intel Xeon).", "CCSD(T) of a molecule or a capped cluster in a triple-zeta basis, with MP2 in a quadruple-zeta one, in the DFT code, 2 runs (12 to 22 atoms): 23 to 114 s each on 16 vCPUs (AMD EPYC).", "CCSD(T) of a molecule or a capped cluster in a triple-zeta basis, with MP2 in a quadruple-zeta one, in the DFT code, 3 runs (34 atoms): 255 to 593 s each on 32 vCPUs (AMD EPYC, Intel Xeon)."]}